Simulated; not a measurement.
{"formula": "Cu3Au", "space_group": "Pm-3m", "property": "relaxed structure and ground state", "method": {"name": "BEEF-vdW", "program": "VASP 6.6.1", "in_general": "The crystal is relaxed with density functional theory in VASP, a plane-wave PAW code, using BEEF-vdW, a nonlocal van der Waals functional that was trained on molecules, solids and surfaces, with spin. DFT starts from a learned potential's guess (PET-MAD or PET-OMat) where that lies near the starting structure, and from the starting structure too where the guess goes far. A few collinear magnetic orders are tried wherever a moment survives, and the relaxation keeps the starting symmetry unless such an order lowers it. All this is at 0 K, for perfectly ordered crystals, without zero-point energy, spin–orbit coupling or a Hubbard U. VASP gives the energies, forces and stresses, and our own optimiser moves the atoms and the cell, with the stress corrected for the finite cutoff."}, "structure": {"cell": {"a": 3.823}, "sites": [["Cu", "3c", 0, 0.5, 0.5], ["Au", "1a", 0, 0, 0]], "relaxed_in": "BEEF-vdW", "starting_structure": "a measured one from the Crystallography Open Database", "before_relaxation": {"space_group": "Pm-3m", "cell": {"a": 3.74}, "sites": [["Cu", "3c", 0, 0.5, 0.5], ["Au", "1a", 0, 0, 0]]}}, "values": {"volume_Å3_per_atom": 13.97, "density_g_per_cm3": 11.52, "formation_energy_eV_per_atom": -0.027, "band_gap_eV": 0.0, "magnetic_order": "none"}, "measured": ["Measured at an unlisted temperature: a = 3.740 Å (Crystal Structures, page 89, 1973; COD 9013496). The relaxed volume is 6.8% larger."], "notes_on_the_results": {"notes": ["Relaxed Cu₃Au: space group Pm-3m, 4 atoms in the primitive cell, 13.97 Å³ per atom, 11.52 g/cm³", "Neighbours: Cu has 8 Cu at 2.70 Å and 4 Au at 2.70 Å [cuboctahedron]. Au has 12 Cu at 2.70 Å [cuboctahedron]. The shortest Au–Au distance is 3.82 Å.", "Formation energy: −0.027 eV per atom, from fcc Cu (space group Fm-3m) and fcc Au (space group Fm-3m).", "Magnetism: no moments. No lower state came from starting with parallel spins.", "Band gap (BEEF-vdW): none, so it is a metal. The density of states at the Fermi level, averaged over about 0.1 eV, is 0.28 per eV per atom."]}, "run_times": {"this_calculation": ["VASP, BEEF-vdW single point, 3 runs (4 atoms, light settings): from 18 s (5×5×5 k-mesh, spin-polarised) to 53 s (500 k-points, spin-polarised) on 16 vCPUs (AMD EPYC), summing to 97 s.", "The learned potential PET-OMat, finite-difference Hessian to precondition DFT's relaxation, 2 runs (4 atoms): 11 s each on 4 vCPUs (AMD EPYC).", "VASP, BEEF-vdW relaxation, 2 runs (4 atoms, 3 steps): 62 s (500 k-points) and 1.7 min (2,048 k-points) on 16 vCPUs.", "VASP, BEEF-vdW single point with band energies (4 atoms, 864 k-points, bands at 85 k-points): 26 s on 16 vCPUs (Intel Xeon).", "Together these used 78 vCPU-minutes."]}}